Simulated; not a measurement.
{"formula": "TiZn3", "space_group": "Pm-3m", "property": "phonon-limited electrical resistivity", "method": {"name": "An attempt at harmonic phonons and their coupling to each spin's electrons by linear response in PBEsol, without spin–orbit coupling", "program": "dft", "known_error": "It leaves out magnons and disorder of the spins, and in our tests it gave 0.24 to 0.79 times the measured resistivities of seven magnets that are ordered at 300 K, and Fe's current a polarisation of 21%, against 77% measured in a film (arXiv:2412.20531)."}, "notes": ["It's in PBEsol since we don't run r²SCAN's linear response on magnets."], "caution": "The crystal's structure or ground state is in some doubt; see the notes after the results.", "values": {"resistivity_300K_microohm_cm": null}, "structure": {"cell": {"a": 3.878}, "sites": [["Ti", "1a", 0, 0, 0], ["Zn", "3c", 0, 0.5, 0.5]], "relaxed_in": "r²SCAN", "starting_structure": "a measured one from the Crystallography Open Database"}, "ground_state": {"method": "r²SCAN", "program": "dft", "energy_above_hull_meV_per_atom": 1, "magnetic_order": "antiferromagnetic"}, "notes_on_the_results": {"notes": ["No value is given. PBEsol loses its moments, so the response would be of another state than the ground state's. Either state may be the real one.", "The remaining notes are on the crystal's structure and ground state.", "Only some starts reach its moments, and DFT often gives such a metal moments that the real one lacks, so this one's may not be real."]}, "run_times": {"this_property": ["PBEsol single point (8 atoms, 5×5×5 k-mesh, spin-polarised): 6 s on 4 vCPUs (Intel Xeon Platinum 8375C).", "PBEsol relaxation (8 atoms, 7×7×7 k-mesh, spin-polarised, 7 steps): 9 s on 4 vCPUs (AMD EPYC).", "PBEsol single point, 2 runs (8 atoms, 9×9×9 k-mesh): 5 s and 8 s (spin-polarised) on 4 vCPUs (AMD EPYC).", "Together these used 1.9 vCPU-minutes."]}}